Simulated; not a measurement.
{"film": "amorphous In–Zn oxide (In:Zn = 2:1)", "defect": "one H in an oxygen vacancy", "method": "Plane-wave PAW DFT in VASP 6.6.1, with the potentials In_d, Ga_d_GW, Zn, O and H, at 450 eV, in a periodic amorphous cell of about 72 metal atoms, made self-consistent at the one k-point (¼, ¼, ¼). Each run begins with a rough one in PBEsol, which in a charged cell gives a BRMIX warning, as it starts from neutral atoms. Every run is a single point at a structure that r²SCAN relaxed in our DFT code, in a cell that a learned potential had quenched. A defect's structure is a minimum from a search about one site. It needn't be the lowest there, nor its charge the stable one. The cell has one defect for about 100 O, and a uniform background cancels any charge. Its O are matched to the perfect film's by the least movement, which also names any vacant site, and a distance from the defect is from the nearest of that site and its H. r²SCAN and LAK are meta-GGAs, and HSE06 is a screened hybrid. A quadrupole coupling, as NMR sees it, is C_Q = eQV_zz/h, where V_zz is the largest principal value in size of the electric field gradient at the nucleus, with the atoms at rest and no spin. η is that tensor's asymmetry, from 0 to 1, and near 1 the sign of C_Q means little. Q is 2.85783 for ²H, −25.58 for ¹⁷O, 772 for ¹¹⁵In, 107 for ⁷¹Ga and 122 for ⁶⁷Zn, in mb (Pyykkö, Mol. Phys. 116, 1328, 2018), the last good to 8%. The cores are frozen, so their polarisation is left out. The atoms described are any H, any hydroxyl's O, the nearest metal to any H on metal and, where electrons are trapped, the nearby metal or pair of metals whose spheres gain most s electrons in r²SCAN. Beside an H, those must also match the metals that hold the electrons in our DFT code. If that leaves no O or no metal, the most changed one is added, which is that within 4 Å whose 1s level the defect moves most, up or down. In, Ga and Zn count as bonded to O within 2.65, 2.35 and 2.5 Å, and to H within 2.45, 2.2 and 2.25, and H to O within 1.3.", "film's_making": "The film is modelled by 8 cubic, periodic and stoichiometric cells of 168 atoms, with no surface and no hydrogen of their own. A learned potential cooled each from a melt, at 30 K/ps from 1,900 to 700 K, at no pressure. Most compositions were cooled more slowly, but those like this one then tend to crystallise. r²SCAN relaxed the cells to zero pressure, though a cube keeps a shear stress of about 1 GPa, and aged them: it put a vacancy (neutral, and +2) or a proton at each O, or a hydride beside each metal atom, relaxed, undid that and relaxed again, and kept any form that was over 0.04 eV lower with no O–O or metal–metal bond. A wider search can still find lower ones. A sputtered or ALD film isn't made so, and its structure may differ.", "known_errors": "Against PySCF's r²SCAN with all electrons in 11 small molecules, the gradients at In, Ga and Zn were on average 10 to 12% too small with the usual potentials, and 2 to 4% with semicore ones, which free the next s and p shells. With either they were about 4% too small at O, and 3% too large at H. In four cells of amorphous InGaZnO₄, semicore potentials raised In's by 10%, Ga's by 9% and Zn's by 4%. No value here is corrected for that. In five defects' cells with the usual potentials, a cutoff of 600 eV or four k-points moved an element's in r²SCAN by under 1% on average. No larger cell was tried, and no second code has repeated a film.", "lab_check": "Against seven measured couplings of Zn, Ga and O in crystalline oxides and hydroxides, r²SCAN's median miss was 20%, which misses our bar of 15%, LAK's 20% and HSE06's 18%. r²SCAN's were 20 to 26% too small at three Ga, 43% at the one Zn, and up to 17% too large at three O. With semicore potentials, which we tried afterwards, its median miss was 18%. We found none at In or H, or in a film.", "series": "Quadrupole couplings: single H atoms in oxygen vacancies in amorphous In–Zn oxide (In:Zn = 2:1)", "cell": {"name": "cell 1, site 95, from a later search", "atoms_with_no_defect": "In48 Zn24 O96", "side_Å": 13.05, "film's_density_g/cm³": 6.48}, "charge": "−1", "hydrogen_is": "H on metal", "metals_about_the_vacant_site_in_the_perfect_film": "In3", "atoms_within_4_Å_of_the_defect_or_described_below,_by_their_numbers_in_this_cell,_xyz_in_Å": "the vacant site: -1.12 -1.43 0.54; H 167: 0.00 0.00 0.00; In 18: -1.82 -3.03 0.51; In 25: -2.67 -0.38 0.37; In 41: 1.07 -1.46 0.65; In 38: 1.26 1.38 -0.58; O 77: 0.31 -3.53 0.64; O 131: 2.65 0.06 0.30; O 146: 0.51 2.37 1.18; O 139: 0.31 0.93 -2.58; O 99: 1.52 -1.89 -1.43; O 145: 0.63 -0.94 2.73; O 163: -2.82 -0.41 -1.78; O 73: -1.68 -3.61 -1.53; O 106: -2.89 -1.51 3.14; O 147: -2.67 1.71 0.31; Zn 59: -1.13 3.07 0.56; In 3: -1.04 -2.26 3.76; O 91: -1.71 -4.00 2.58; In 31: 0.35 1.19 3.13; Zn 53: -1.57 0.53 -3.10; O 79: -3.70 -3.86 0.61; O 97: -4.67 -0.92 1.02; In 2: 0.70 -4.00 -1.42; In 43: 0.92 -1.22 -3.44; In 6: -2.68 -2.37 -2.87; In 24: -4.42 -2.78 2.24; O 161: 2.35 2.74 -1.66", "about_this_form": ["In r²SCAN this form's highest filled level lies over the conduction edge or within 0.3 eV of it, so in a larger cell the band may take its electrons.", "Its H is bonded as at charge +1, and metals nearby trap the two further electrons. Except in Ga-rich films with no In, such forms nearly always lie over their site's form at +1 in HSE06, even with the Fermi level at the conduction edge."], "nuclei": [{"nucleus": "²H of atom 167", "is": "an H on metal", "neighbours_(and_how_many_O_each_metal_has)": "In at 1.92 Å (5 O), In at 1.95 Å (4 O); nearest O at 2.67 and 2.70 Å", "C_Q_MHz": {"r²SCAN": -0.032, "LAK": -0.033, "HSE06": -0.033}, "η": {"r²SCAN": 0.86, "LAK": 0.87, "HSE06": 0.88}}, {"nucleus": "¹⁷O of atom 131", "is": "the most changed O within 4 Å", "neighbours_(and_how_many_O_each_metal_has)": "In at 2.11 Å (4 O), In at 2.18 Å (6 O), In at 2.19 Å (5 O), In at 2.23 Å (5 O)", "from_the_defect_Å": 2.67, "in_the_perfect_film": "In at 2.06 Å (4 O), In at 2.21 Å (6 O), In at 2.23 Å (6 O), In at 2.23 Å (5 O)", "moved_from_there_Å": 0.18, "in_the_perfect_film_in_r²SCAN": {"C_Q_MHz": -2.33, "η": 0.29}, "C_Q_MHz": {"r²SCAN": 1.92, "LAK": 1.81, "HSE06": 2.02}, "η": {"r²SCAN": 0.45, "LAK": 0.43, "HSE06": 0.48}}, {"nucleus": "¹¹⁵In of atom 41", "is": "the nearest metal to an H on metal", "neighbours": "O at 2.18, 2.19, 2.20, 2.20 and 2.23 Å; H at 1.92 Å; nearest metal In at 3.03 Å", "from_the_defect_Å": 1.92, "in_the_perfect_film": "O at 2.11, 2.17, 2.19, 2.21, 2.23 and 2.27 Å; nearest metal In at 3.11 Å", "moved_from_there_Å": 0.13, "in_the_perfect_film_in_r²SCAN": {"C_Q_MHz": 191, "η": 0.58}, "C_Q_MHz": {"r²SCAN": 94, "LAK": 95, "HSE06": 100}, "η": {"r²SCAN": 0.62, "LAK": 0.64, "HSE06": 0.59}}, {"nucleus": "¹¹⁵In of atom 25", "is": "a metal with a share of the trapped electrons", "neighbours": "O at 2.10, 2.15 and 2.17 Å; nearest metal In at 2.78 Å", "from_the_defect_Å": 1.88, "in_the_perfect_film": "O at 2.05, 2.06, 2.09 and 2.12 Å; nearest metal In at 3.38 Å", "moved_from_there_Å": 0.18, "s_electrons_gained_in_r²SCAN": 0.13, "in_the_perfect_film_in_r²SCAN": {"C_Q_MHz": 191, "η": 0.76}, "C_Q_MHz": {"r²SCAN": -294, "LAK": -306, "HSE06": -313}, "η": {"r²SCAN": 0.41, "LAK": 0.38, "HSE06": 0.41}}, {"nucleus": "¹¹⁵In of atom 18", "is": "a metal with a share of the trapped electrons", "neighbours": "O at 2.06, 2.13, 2.19 and 2.28 Å; nearest metal In at 2.78 Å", "from_the_defect_Å": 1.75, "in_the_perfect_film": "O at 2.04, 2.09, 2.13, 2.16 and 2.18 Å; nearest metal In at 3.12 Å", "moved_from_there_Å": 0.47, "s_electrons_gained_in_r²SCAN": 0.1, "in_the_perfect_film_in_r²SCAN": {"C_Q_MHz": 275, "η": 0.54}, "C_Q_MHz": {"r²SCAN": -132, "LAK": -135, "HSE06": -139}, "η": {"r²SCAN": 0.86, "LAK": 0.94, "HSE06": 0.9}}], "other_atoms_within_4_Å": {"columns": "the atom (and its neighbours), its distance from the defect in Å, C_Q in MHz in the perfect film in r²SCAN, the same here in r²SCAN, LAK and HSE06, and η here in r²SCAN", "rows": ["In 38 (4 O and 1 H, was 4 O) 1.95 -286 -248 -247 -262 0.13", "O 77 (In4) 2.54 -1.83 1.70 1.61 1.77 0.35", "O 146 (In2Zn2, was In2Zn) 2.70 5.00 -2.47 -2.36 -2.64 0.84", "O 139 (In3Zn) 2.76 2.71 2.39 2.21 2.58 0.50", "O 99 (In4) 2.82 -1.93 2.76 2.64 2.86 0.70", "O 145 (In4) 2.84 -1.83 -1.75 -1.64 -1.87 0.44", "O 163 (In3Zn) 3.05 -1.42 0.99 0.88 1.07 0.90", "O 73 (In3) 3.06 -4.19 -4.01 -3.82 -4.28 0.40", "O 106 (In3) 3.15 3.38 4.26 4.01 4.59 0.60", "O 147 (In3Zn) 3.19 3.14 -2.37 -2.20 -2.52 0.95", "Zn 59 (4 O) 3.32 20.6 20.2 20.5 20.7 0.76", "In 3 (6 O) 3.32 -182 187 187 198 0.76", "O 91 (In4) 3.34 -1.94 -2.04 -1.96 2.11 1.00", "In 31 (5 O) 3.37 232 -214 -211 -229 0.92", "Zn 53 (4 O) 3.51 19.8 19.2 19.6 19.8 0.73", "O 79 (In3) 3.55 4.59 5.18 4.76 5.47 0.77", "O 97 (In4) 3.62 2.88 2.15 2.07 2.20 0.54", "In 2 (6 O, was 5 O) 3.71 -253 -271 -270 -285 0.70", "In 43 (6 O) 3.76 -259 179 177 191 0.99", "In 6 (6 O) 3.87 -327 -306 -305 -323 0.44", "In 24 (6 O) 3.95 -121 105 104 109 0.93", "O 161 (In3Zn) 3.97 3.43 -3.47 -3.27 3.72 1.00"]}, "run_times": ["r²SCAN ground state, with core levels and field gradients, in VASP, 2 runs (168 atoms): 673 to 677 s each on 16 vCPUs (AMD EPYC).", "LAK ground state, with core levels and field gradients, in VASP (168 atoms): 630 s on 16 vCPUs (Intel Xeon).", "HSE06 ground state, with core levels and field gradients, in VASP (168 atoms): 3,285 s on 16 vCPUs (AMD EPYC)."]}